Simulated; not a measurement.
{"formula": "FeRh5Al6", "space_group": "Immm", "property": "electric field gradients and quadrupole couplings", "method": {"name": "r²SCAN", "program": "dft", "known_error": "In our tests on 74 crystals, none a known magnet or with a U, 83 quadrupole couplings lay typically 10% from the measured ones, but small ones can be far off, and in four salts with nearly degenerate d orbitals Fe's Mössbauer splittings were mostly 1.6 to 3 times too large."}, "notes": ["The gradients are for atoms at rest. Vzz is the tensor's principal value of largest size. A coupling is the size of eQVzz/h, for the isotope's tabulated quadrupole moment Q (Stone, IAEA, INDC(NDS)-0833, 2021). A site's number counts its element's sites in the structure's order.", "The gradients are those of the magnetic state, whose order, uneven filling of the orbitals or slight distortion can give a site a gradient or an asymmetry that the structure's symmetry forbids. Where it makes a site's atoms differ, the largest is given. An NQR line leaves out the hyperfine field of that order, which would split it.", "The remaining notes are on the crystal's structure and ground state.", "r²SCAN puts the magnetic metals Cr, Fe and Co too low in energy beside many of their compounds, so one that has been made can seem unstable, most of all where that element is among its competing phases.", "r²SCAN can give a metal moments that are too large, or that the real one lacks, and can choose the wrong order."], "caution": "Some of these results are doubtful; see the notes after them.", "values": {"sites": {"Fe": {"Vzz_1e21_V_per_m2": -0.95, "asymmetry": 0.18}, "Rh1": {"Vzz_1e21_V_per_m2": -1.32, "asymmetry": 0.79}, "Rh2": {"Vzz_1e21_V_per_m2": 0.68, "asymmetry": 0.22}, "Rh3": {"Vzz_1e21_V_per_m2": -0.59, "asymmetry": 0.87}, "Al1": {"Vzz_1e21_V_per_m2": -0.02}, "Al2": {"Vzz_1e21_V_per_m2": -0.08, "asymmetry": 0.66, "Vzz_axis": "towards a neighbouring Rh", "isotope": "27Al", "quadrupole_coupling_size_MHz": 0.286, "highest_NQR_line_MHz": 0.08}}}, "structure": {"cell": {"a": 4.179, "b": 5.914, "c": 12.537}, "sites": [["Fe", "2a", 0, 0, 0], ["Rh", "2d", 0.5, 0, 0.5], ["Rh", "4i", 0, 0, 0.3335], ["Rh", "4j", 0.5, 0, 0.1683], ["Al", "4h", 0, 0.2591, 0.5], ["Al", "8l", 0, 0.2451, 0.1629]], "relaxed_in": "r²SCAN", "starting_structure": "a calculated one from the Alexandria database"}, "ground_state": {"method": "r²SCAN", "program": "dft", "energy_above_hull_meV_per_atom": 2, "magnetic_order": "antiferromagnetic"}, "notes_on_the_results": {"notes": ["By Löwdin's projections, Al1's p orbital along the axis of Vzz holds 0.75 electrons, and the two across it 0.74 each on average; Al2's p orbital along the axis of Vzz holds 0.74 electrons, and the two across it 0.73 each on average. These counts move charge from anions to cations, so they compare only between sites with like neighbours, and to about 0.03 electron. In our tests an imbalance of under 0.2 electron followed the gradient poorly.", "At Fe, Rh1, Rh2 and Rh3, a coarser mesh of k-points may change the gradient by up to a quarter, or by 0.04 × 10²¹ V/m² where it is small.", "At Al1 the asymmetry comes out as 0.01, with Vzz at 29° to its shortest bond (to Fe), and 27Al's coupling and highest NQR line as 0.084 and 0.025 MHz. Only Vzz is given as a value, and it shows only that the gradient is near zero, since in a metal so small a one may be mostly the k-mesh's noise.", "Where the asymmetry is near 1, Vzz's sign and axis say little."]}, "run_times": {"this_property": ["r²SCAN single point with electric field gradients, 2 runs (24 atoms, spin-polarised): 71 s (288 k-points) and 2.5 min (600 k-points) on 16 vCPUs (AMD EPYC).", "r²SCAN single point (24 atoms, 288 k-points, spin-polarised): 1.7 min on 16 vCPUs (AMD EPYC).", "Together these used 86 vCPU-minutes."]}}